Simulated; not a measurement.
{"property": "core-level binding energies and their shifts (XPS)", "surface": "W(110), with half a layer of O in threefold hollows (2×1)", "species": "What this step leaves on the surface.", "step": "Dissociative adsorption, on W(110), with half a layer of O in threefold hollows (2×1): Ti(NMe₂)₄ dissociates at its bond to NMe₂", "equation": "Ti(NMe₂)₄ → Ti(NMe₂)₃* + NMe₂*", "notation": "A star marks what is bound to the surface. NMe₂ is dimethylamido.", "molecules": ["Ti(NMe₂)₄, tetrakis(dimethylamido)titanium (TDMAT)"], "structure_from": "r²SCAN+rVV10 in our DFT code relaxed it, after a search with a learned potential. In that functional the step's energy is -3.30 eV, where a negative one is downhill. That doesn't show that the step occurs, and the product may have lower forms.", "series": ["Core levels after a step on several surfaces: Ti(NMe₂)₄ dissociates at its bond to NMe₂, changing the surface", "Core levels after a step on W(110), with half a layer of O in threefold hollows (2×1): M(NMe₂)₄ dissociates at its bond to NMe₂, changing the central atom M", "Core levels after a step on W(110), with half a layer of O in threefold hollows (2×1): TiL₄ dissociates at its bond to L, changing the ligand L"], "slab": "The slab was cut from the bulk crystal, with 4 atomic layers. The lowest 2 are held at the bulk's places. Here its cell has 64 W, 8 O, Ti, 8 C, 4 N and 24 H in all, on 1.13 nm², which makes 0.88 of the added species per nm².", "definition": "A binding energy is the energy that takes one electron out of that atom's core shell, with the other electrons relaxed and the nuclei held, as in the main line of an X-ray photoelectron spectrum (XPS). It counts from the Fermi level. For a shift from a gas, the clean face's work function is added. A shift is this line less the other, so that a positive one is a higher binding energy. Its initial-state part is the change in the depth of the shell's Kohn–Sham level without a hole, and its final-state part is the rest, which is negative where the hole is better screened. Satellites, multiplets and vibrations are left out.", "method": "Plane-wave PAW DFT in VASP 6.6.1, in r²SCAN, RPBE and PBEsol, all on that one structure, with a cutoff of 450 eV, real-space projectors, Gaussian smearing of 0.15 eV, a Γ-centred 3×3 mesh, and the Coulomb kernel cut off across the vacuum. The PAW files are W_sv_GW, O, Ti_sv, C, N_GW and H. Each energy is the difference of two self-consistent total energies, with and without the hole (ΔSCF). The hole is spherical and has no spin, and the rest of the core is frozen. The runs have no spin. The electron goes to the Fermi level. Our own classical correction, for a charge and its mirror image with the calculated dipole, takes out the repulsion of the hole's periodic images. Charges are Bader's, from critic2, and count the hole's own. They're only a rough guide to a shift, since a hole makes its atom's basin swell, and the border between two atoms of one element moves easily. So a species' gain of Bader electrons overstates what the hole draws from the slab, most of all where its atom is bonded to the surface. A bond here is a distance within about 0.4 Å of the sum of two covalent radii.", "scale": "The calculation gives only differences, so each functional is made to match one measured line of each element, which no shift depends on: Ti 2p3/2 at 453.8 eV from the Fermi level in titanium (as given by the X-Ray Data Booklet); N 1s at 405.52 eV in NH3 gas (as given by Jana and Herbert, 2023); C 1s at 290.84 eV in CH4 gas (as given by Wang and Chong, 2025); W 4f7/2 at 31.4 eV from the Fermi level in tungsten (as given by the X-Ray Data Booklet); O 1s at 539.9 eV in H2O gas (as given by Ozaki et al., 2016).", "known_errors": "Our lab check was on faces of metals, clean and with atoms or small molecules. r²SCAN missed 19 measured shifts of the substrate's own top atoms by 0.07 eV on average, or 20% of their mean size (RPBE by 0.06 eV and PBEsol by 0.06 eV), and by 0.1 at most, and had the right sign in 15 of the 15 of 0.2 eV or more. It missed 34 binding energies by 0.20 eV on average, or 0.05% (RPBE by 0.26 eV and PBEsol by 0.27 eV), and by 0.7 at most. In a change of those from one species or surface to another it missed by 0.29 eV, or 23% of the changes' mean size. That met our own marks. It had no case like this one, with such a species on this sort of substrate, so these values' errors may be larger. A transition metal's own line in a compound is less sure: r²SCAN missed 6 measured shifts of Ti, Cr, Fe and Co between gases by 0.45 eV on average, or 18% (HSE06 by 0.30 eV). The scale of Ti is set in a metallic crystal, and carries over to other materials less well. On such scales r²SCAN's binding energies of gases were off from measurements by -0.1 to +0.1 eV for Sn, -1.2 to -0.3 eV for Ti, -1.1 to -0.3 eV for Cr, +0.3 to +0.4 eV for Fe and +0.2 to +0.9 eV for Co (at most 0.3%), and no other element was tested. A distance between such a line and another element's has that error too, and shifts between like compounds should be surer. On the molecules by which we chose the PAW files, r²SCAN's shifts differed on average from those of all-electron PySCF, whose whole core relaxes, by 0.09 eV for Ti (3%; 3 molecules; 0.10 eV in the final-state part alone), 0.04 eV for N (1%; 8 molecules; 0.02 eV in the final-state part alone), 0.05 eV for C (1%; 10 molecules; 0.03 eV in the final-state part alone), 0.07 eV for W (1%; 4 molecules; 0.03 eV in the final-state part alone) and 0.03 eV for O (2%; 8 molecules; 0.05 eV in the final-state part alone). In tests on Al, Cu or Ru, a line moved by 0.02 eV on average and 0.07 at most with the holes twice as far apart, at the same coverage (6 holes, in PBEsol); by 0.01 eV on average and 0.02 at most with a finer k-mesh (6 holes, in PBEsol); by 0.04 eV on average and 0.14 at most with a cutoff of 600 eV and exact projectors (6 holes, in r²SCAN). At the top of a tall species the holes' distance moved one by 0.11 eV. No thicker slab of a metal was tested. No shift of a surface species from a free molecule was checked against measurements, and such a one also has the error of the face's vacuum level. The lines are for this coverage, and include the field of the species in the other cells. In three PBEsol tests outside metals, a quarter of the coverage moved a line by 0.14 to 0.37 eV, or 14 to 27% of the species' change to the vacuum level. A line also depends on its structure: bonds 0.02 Å shorter moved one molecule's Hf 4f by 0.22 eV.", "substrate": {"about": "Its own lines are of a hole in a supercell of 64 atoms of the bulk crystal, at the slab's calculated lattice. The scales' crystals have lattices of their own, so even a pure metal's line can differ a little from the one that sets its scale.", "binding_energy_eV": {"W 4f7/2": {"r²SCAN": 31.39, "RPBE": 31.39, "PBEsol": 31.39}}, "clean_face's_work_function_eV": {"r²SCAN": 5.08, "RPBE": 4.87, "PBEsol": 5.15}, "work_function_with_the_species_in_r²SCAN_eV": 4.17}, "lines": [{"line": "Ti 2p3/2", "atom": "Ti1", "which_is": "Ti in C6H18N3Ti, bonded to 3 N, and to 2 O of the surface", "atoms_like_it_with_itself": 1, "bond_lengths_ang": {"N": [1.92, 1.93, 2.09], "surface O": [1.98, 2.11]}, "height_over_the_clean_face's_outermost_heavy_atom_ang": 1.6, "doubt": "So cases with and without spin compare poorly.", "binding_energy_eV": {"RPBE": 455.22, "PBEsol": 455.16}, "shifts": [{"from": "free Ti(NMe2)4's Ti bonded to 4 N", "eV": {"RPBE": -0.3, "PBEsol": 0.0}, "initial-state_part_in_r²SCAN_eV": 2.46, "final-state_part_in_r²SCAN_eV": -2.62}], "in_r²SCAN": {"bader_charge_without_and_with_the_hole_e": [2.04, 1.68], "species'_gain_of_bader_electrons_with_the_hole": 1.05, "correction_for_the_hole's_images_already_included_eV": -0.01}}, {"line": "N 1s", "atom": "N2", "which_is": "N in C2H6N, bonded to 2 C, and to 2 W of the surface", "atoms_like_it_with_itself": 1, "bond_lengths_ang": {"C": [1.46, 1.48], "surface W": [2.14, 2.23]}, "height_over_the_clean_face's_outermost_heavy_atom_ang": 0.7, "binding_energy_eV": {"r²SCAN": 398.45, "RPBE": 398.56, "PBEsol": 398.71}, "shifts": [{"from": "free Ti(NMe2)4's N bonded to 2 C and Ti", "eV": {"r²SCAN": 0.7, "RPBE": 0.67, "PBEsol": 0.86}, "initial-state_part_in_r²SCAN_eV": 2.79, "final-state_part_in_r²SCAN_eV": -2.09}], "in_r²SCAN": {"bader_charge_without_and_with_the_hole_e": [-1.21, -1.18], "species'_gain_of_bader_electrons_with_the_hole": 0.55, "correction_for_the_hole's_images_already_included_eV": -0.03}}, {"line": "C 1s", "atom": "C3", "which_is": "C in C2H6N, bonded to 3 H and N", "atoms_like_it_with_itself": 2, "bond_lengths_ang": {"H": [1.09, 1.1, 1.1], "N": [1.48]}, "height_over_the_clean_face's_outermost_heavy_atom_ang": 1.7, "binding_energy_eV": {"r²SCAN": 285.24, "RPBE": 285.28, "PBEsol": 285.23}, "shifts": [{"from": "free Ti(NMe2)4's C bonded to 3 H and N (the mean of 8 such atoms, at 290.83 eV in r²SCAN, which lie from 290.77 to 290.88)", "eV": {"r²SCAN": -0.51, "RPBE": -0.59, "PBEsol": -0.42}, "initial-state_part_in_r²SCAN_eV": 1.56, "final-state_part_in_r²SCAN_eV": -2.07}], "in_r²SCAN": {"bader_charge_without_and_with_the_hole_e": [0.32, -0.77], "species'_gain_of_bader_electrons_with_the_hole": 0.47, "range_of_the_like_atoms'_initial-state_shifts_from_this_one_eV": [0.0, 0.11], "correction_for_the_hole's_images_already_included_eV": -0.06}}, {"line": "N 1s", "atom": "N4", "which_is": "N in C6H18N3Ti, bonded to 2 C and Ti, and to W of the surface", "atoms_like_it_with_itself": 1, "bond_lengths_ang": {"C": [1.47, 1.47], "Ti": [2.09], "surface W": [2.34]}, "height_over_the_clean_face's_outermost_heavy_atom_ang": 1.3, "binding_energy_eV": {"r²SCAN": 398.23, "RPBE": 398.31, "PBEsol": 398.44}, "shifts": [{"from": "free Ti(NMe2)4's N bonded to 2 C and Ti", "eV": {"r²SCAN": 0.48, "RPBE": 0.42, "PBEsol": 0.59}, "initial-state_part_in_r²SCAN_eV": 2.55, "final-state_part_in_r²SCAN_eV": -2.07}], "in_r²SCAN": {"bader_charge_without_and_with_the_hole_e": [-1.24, -1.2], "species'_gain_of_bader_electrons_with_the_hole": 0.55, "correction_for_the_hole's_images_already_included_eV": -0.06}}, {"line": "N 1s", "atom": "N5", "which_is": "N in C6H18N3Ti, bonded to 2 C and Ti", "atoms_like_it_with_itself": 2, "bond_lengths_ang": {"C": [1.45, 1.45], "Ti": [1.92]}, "height_over_the_clean_face's_outermost_heavy_atom_ang": 2.8, "binding_energy_eV": {"r²SCAN": 397.82, "RPBE": 397.88, "PBEsol": 398.02}, "shifts": [{"from": "free Ti(NMe2)4's N bonded to 2 C and Ti", "eV": {"r²SCAN": 0.07, "RPBE": -0.01, "PBEsol": 0.17}, "initial-state_part_in_r²SCAN_eV": 1.73, "final-state_part_in_r²SCAN_eV": -1.66}], "in_r²SCAN": {"bader_charge_without_and_with_the_hole_e": [-1.23, -1.18], "species'_gain_of_bader_electrons_with_the_hole": 0.61, "correction_for_the_hole's_images_already_included_eV": -0.13}}, {"line": "C 1s", "atom": "C6", "which_is": "C in C6H18N3Ti, bonded to 3 H and N", "atoms_like_it_with_itself": 6, "bond_lengths_ang": {"H": [1.09, 1.09, 1.09], "N": [1.47]}, "height_over_the_clean_face's_outermost_heavy_atom_ang": 2.0, "binding_energy_eV": {"r²SCAN": 285.14, "RPBE": 285.2, "PBEsol": 285.14}, "shifts": [{"from": "free Ti(NMe2)4's C bonded to 3 H and N (the mean of 8 such atoms, at 290.83 eV in r²SCAN, which lie from 290.77 to 290.88)", "eV": {"r²SCAN": -0.6, "RPBE": -0.67, "PBEsol": -0.51}, "initial-state_part_in_r²SCAN_eV": 1.2, "final-state_part_in_r²SCAN_eV": -1.8}], "in_r²SCAN": {"bader_charge_without_and_with_the_hole_e": [0.34, -0.79], "species'_gain_of_bader_electrons_with_the_hole": 0.46, "range_of_the_like_atoms'_initial-state_shifts_from_this_one_eV": [-0.04, 0.27], "correction_for_the_hole's_images_already_included_eV": -0.09}}, {"line": "W 4f7/2", "atom": "W7", "which_is": "surface W bonded to O and 10 W, and to N of the species", "atoms_like_it_with_itself": 2, "bond_lengths_ang": {"O": [2.19], "W": "2.61 to 3.35", "species N": [2.34]}, "height_over_the_clean_face's_outermost_heavy_atom_ang": -1.0, "binding_energy_eV": {"r²SCAN": 31.53, "RPBE": 31.52, "PBEsol": 31.53}, "shifts": [{"from": "the substrate's own line", "eV": {"r²SCAN": 0.14, "RPBE": 0.13, "PBEsol": 0.14}, "initial-state_part_in_r²SCAN_eV": 0.3}], "in_r²SCAN": {"bader_charge_without_and_with_the_hole_e": [0.49, -0.07], "correction_for_the_hole's_images_already_included_eV": -0.01}}, {"line": "O 1s", "atom": "O8", "which_is": "surface O bonded to 3 W, and to Ti of the species", "atoms_like_it_with_itself": 2, "bond_lengths_ang": {"W": [2.04, 2.09, 2.19], "species Ti": [2.11]}, "height_over_the_clean_face's_outermost_heavy_atom_ang": 0.1, "binding_energy_eV": {"r²SCAN": 531.03, "RPBE": 531.07, "PBEsol": 531.3}, "in_r²SCAN": {"bader_charge_without_and_with_the_hole_e": [-1.22, -0.81], "range_of_the_like_atoms'_initial-state_shifts_from_this_one_eV": [0.0, 0.3], "correction_for_the_hole's_images_already_included_eV": -0.02}}, {"line": "W 4f7/2", "atom": "W9", "which_is": "surface W bonded to 2 O and 10 W, and to N of the species", "atoms_like_it_with_itself": 1, "bond_lengths_ang": {"O": [2.08, 2.11], "W": "2.59 to 3.26", "species N": [2.23]}, "height_over_the_clean_face's_outermost_heavy_atom_ang": -1.0, "binding_energy_eV": {"r²SCAN": 31.9, "RPBE": 31.88, "PBEsol": 31.87}, "shifts": [{"from": "the substrate's own line", "eV": {"r²SCAN": 0.5, "RPBE": 0.49, "PBEsol": 0.48}, "initial-state_part_in_r²SCAN_eV": 0.53, "final-state_part_in_r²SCAN_eV": -0.03}], "in_r²SCAN": {"bader_charge_without_and_with_the_hole_e": [0.86, 0.3], "correction_for_the_hole's_images_already_included_eV": -0.01}}], "agreement_of_the_functionals": {"shifts_whose_sign_they_agree_on": 6, "shifts_whose_sign_they_disagree_on": 0, "other_shifts_within_0.1_eV_of_zero_in_one_or_more": 2, "their_mean_span": "0.15 eV, or 38% of the shifts' mean size"}, "clean_face's_top_atoms'_binding_energies_in_r²SCAN_eV": ["O bonded to 3 W, 0.0 Å deep: 530.49", "W bonded to 2 O and 10 W, 1.1 Å deep: 31.77", "W bonded to O and 10 W, 1.2 Å deep: 31.50", "W bonded to 14 W, 3.4 Å deep: 31.40"], "structure": {"about": "In Å, with z along the outward normal. The atoms with lines are numbered, and the rest of the species and the slab's nearest atoms follow.", "cell_ang": [[10.951, 0.0, 0.0], [-3.65, 10.325, 0.0], [0.0, 0.0, 23.0]], "atoms": ["Ti1 0.00 0.00 0.00", "N2 3.70 -1.91 -0.90", "C3 3.90 -3.00 0.07", "N4 -1.96 0.65 -0.26", "N5 -0.25 -1.45 1.23", "C6 -2.94 -0.21 0.43", "W7 -1.57 0.60 -2.57", "O8 0.10 1.50 -1.48", "W9 2.29 -2.03 -2.61", "C -2.17 2.00 0.30", "H -2.78 -0.14 1.51", "H -3.96 0.13 0.23", "H -2.85 -1.24 0.11", "H -3.16 2.39 0.01", "H -1.42 2.70 -0.04", "H -2.14 1.96 1.40", "C 3.69 -0.69 -0.09", "H 4.69 -0.46 0.30", "H 3.32 0.19 -0.65", "H 2.99 -0.81 0.74", "H 3.96 -3.98 -0.41", "H 3.07 -3.01 0.79", "H 4.85 -2.84 0.60", "C 1.25 2.59 0.98", "N 1.00 1.17 1.16", "C 1.75 0.73 2.33", "H 0.64 3.02 0.19", "H 2.31 2.78 0.73", "H 1.04 3.14 1.91", "H 1.67 -0.35 2.47", "H 2.81 0.98 2.23", "H 1.39 1.23 3.24", "C -0.11 -2.87 1.01", "C -0.76 -1.20 2.57", "H 0.40 -3.07 0.07", "H 0.47 -3.34 1.82", "H -1.09 -3.37 0.98", "H -0.88 -0.13 2.76", "H -1.73 -1.69 2.72", "H -0.08 -1.61 3.33", "O 0.90 -1.09 -1.39", "W 1.35 0.55 -2.78", "W 0.45 3.11 -2.77", "O 1.74 -3.78 -1.57", "W 4.88 -2.00 -2.70", "O -0.92 4.06 -1.62", "O -4.61 -1.12 -1.58", "W 3.96 0.70 -2.82", "W 3.16 -4.63 -2.78", "W -4.17 0.52 -2.77", "W -0.59 -1.88 -2.77", "O -5.49 1.48 -1.59", "W -2.41 3.25 -2.81", "W 3.15 -0.73 -4.97", "W -2.32 -0.71 -4.97", "W 1.31 -3.30 -4.95", "W -0.49 1.86 -4.94", "W -3.22 -2.04 -2.74", "W 5.80 -4.51 -2.81", "O 7.23 -3.71 -1.59", "W 0.32 -4.50 -2.80", "W -3.22 1.86 -4.97", "W 4.05 -3.29 -4.99", "W 0.41 -0.71 -4.93"]}, "run_times": ["the ground state of a slab in VASP, in PBEsol and then RPBE and then r²SCAN (109 atoms): 6,415 s on 16 vCPUs (Intel Xeon).", "a core hole of a slab in VASP, in PBEsol and then RPBE and then r²SCAN, 9 runs (109 atoms): 4,166 to 11,098 s each on 16 vCPUs (AMD EPYC, Intel Xeon)."]}